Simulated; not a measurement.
{"title": "A matched pair for the selective deposition of Ru: Ru(tmm)(CO)₃, with aniline as the inhibitor, on Ru(0001) and on fluorinated Si₃N₄", "precursor": "Ru(tmm)(CO)₃ [tricarbonyl(trimethylenemethane)ruthenium]", "inhibitor": "aniline", "co-reactant": "H₂ [hydrogen]", "series": ["Selective deposition: Ru(tmm)(CO)₃ [tricarbonyl(trimethylenemethane)ruthenium], after aniline, on two surfaces. The first is bare Ru(0001), and the second is each member in turn"], "method": "Plane-wave PAW DFT, on periodic slabs. Learned potentials quenched any glass and proposed the poses and paths, and r²SCAN+rVV10 refined the lowest, so it gives the structures, bond lengths and charges. The other functionals' energies are single points on those structures, with hybrids only where the slab has a gap. A lower pose or path may exist, and only a few sorts of first reaction were searched. On a layer those were up to three sorts at what is left of the surface, and one attack on the inhibitor.", "known_errors": "Such calculations failed our test of whether they predict a measured selectivity. A kinetic rule, which we fixed beforehand, turned their energies into a call of growth on one surface, on the other, or with no selectivity. It was right for 22 of 50 published cases (44%), where always saying “no selectivity” is right for 25. Of the 25 selective cases it got 6 and had 3 backwards, and it called 9 of the other 25 selective. Where all the functionals agreed it was right for 19 of 38. On 24 further cases it got 11, as does that same guess. This tests the slabs, the energies and that rule together, and says nothing of any one energy's accuracy. The simpler comparisons of rates that are given here weren't tested themselves, and neither they nor the methods' agreement should be read as a forecast of whether or where a film grows. Each surface is one small, ideal patch, which is taken to stay as it is. A rate is that of the most reactive site that was found, however scarce, so a face with few such sites can seem as reactive as one with many. Steps, grain boundaries, dirt, later reactions, the precursor's decomposition in the gas and the growth of nuclei are left out, so a ratio of first steps' rates isn't a film's selectivity. This method's transition states missed our check against measurements: r²SCAN+rVV10 put 18 of 19, mostly of small molecules on silicon and metals, lower against the gas than experiments do, and was off by 0.38 eV on average (76% of their mean size, or 3.7 decades in a rate at 250 °C), and rev-vdW-DF2 by 0.30 eV (59%). A second check judged r²SCAN+rVV10's mean errors by pass marks that we fixed beforehand. Its measurements are mostly of small molecules, and its desorptions mostly of weakly bound ones, near 200 K. The 55 free-energy barriers to desorption from metals were 22% off, mostly too high, which passes, but is no better than guessing one value for all (rev-vdW-DF2 was 30% off, mostly too low, and misses). Without Au and Ag r²SCAN+rVV10's error is 32%, which would miss. The 31 on bare oxides and graphite were 18% off, which passes (rev-vdW-DF2 was 29% off, and misses). The 20 prefactors of desorption were 1.5 decades off, mostly too high, which only just passes, but is no better than guessing one value for all. The 16 free-energy barriers to a first reaction on metals were 26% off, mostly too low, which misses (rev-vdW-DF2 was 26% off, mostly too low, and misses). The 14 free-energy barriers to a layer's decomposition on metals were 51% off, mostly too high, which misses, and is no better than guessing one value for all (rev-vdW-DF2 was 50% off, and misses). The worst was four times too high, in a perfect layer that left its fragments no free site, and 3 more layers gave no value. The 10 chances that a precursor reacts at a collision were 4.2 decades off, too high in 8, which misses, and is no better than guessing one value for all (rev-vdW-DF2 was 4.0 decades off, too high in 8, and misses). About half of those references are our estimates from the dose that saturates a face, whereas the calculation is for its best site. The 12 chances that H₂ or CH₄ reacts at a collision with a metal were 1.6 decades off, too high in 12, which passes (rev-vdW-DF2 was 1.0 decades off, too high in 10, and passes). The 43 full layers' densities were 27% off, which misses. On metals the outcome was right for 42 of 43 molecules that react on heating, and 18 of 27 that leave whole, which misses. Another 5 of its slowest cases hadn't ended. No rate was checked for a precursor of Mo, Ru or Hf, on a native oxide, or for any precursor on a layer. The fluorinated Si₃N₄ slab isn't in its lowest form. The values here count from the slab as it was prepared, unless they say otherwise.", "definitions": "Energies are electronic ones, in eV, with no zero-point term. A binding energy, a top and a reaction energy count from the surface and the molecule apart, and are negative where they lie lower. A reaction's top is its highest saddle, or what stands in for one, and its products may lie higher still. Its barrier is that top above the whole molecule's bound state, as it's given. No barrier was searched between that state and the gas or a path's start, so the desorption barrier is taken as the binding's size. A reaction's values are those of the site where its path was followed, and its product may lie lower at another. A table of the fastest reaction's rates takes each method's own fastest at each temperature. But on a layer each reaction's way in from the gas was followed too, and gives the top where it's the harder step. A layer's loss counts from the intact layer, with any co-reactant apart. It's that of one of the better-held molecules, so a weaker one may go sooner, and the last ones later. A method that has no value for it is given r²SCAN+rVV10's in the fates. Those and the uptakes are a freshly dosed layer's, before any co-reactant. A star marks what is bound to the surface, and ·H a molecule or ligand that has taken up a hydrogen.", "rates": {"about": "Rates are by transition-state theory, from each named method's energies on r²SCAN+rVV10's structures, with a value for each temperature. The spread is the range of the methods' logarithms. rev-vdW-DF2 and optB88-vdW are close kin, so their agreement shows little. Gases are ideal, with their translation, rigid rotation, symmetry number and spin. Calculated vibrations are r²SCAN+rVV10's harmonic ones, of the whole molecule and of the surface's light atoms that it engages. A small imaginary one counts as real, and any under 50 cm⁻¹ is raised to that. Estimated vibrations come from a rule of ours, which turns a gas's rigid motions into soft vibrations and is fitted to calculated ones, so their prefactors are only typical ones. On 919 calculated states, most of them outside that fit, it misses the free energy's thermal part by 12% on average (about 13-fold in a rate at 280 °C), and by far more with bulky ligands, so it's shifted to match a like calculated state where there is one. For a bulky precursor that is bonded or reacting on an insulator's layer, that shift instead comes from fits of ours to how tightly its structure is held, made on about 4,000 calculated states. With each face left out in turn, they miss those states' thermal part by 5% on average (about threefold in a rate at 250 °C). They're less sure in the most crowded states, and at a top that is no saddle. On a conductor's layer the same fits are used, and are less sure, since they were made on insulators. They're corrected there by half of their mean miss on the clean face, for that precursor or else for others. Every site is taken to cover 0.2 nm², to match the calculated one, to ignore its neighbours and to trap each molecule that strikes it while it's empty. Desorption follows from that by detailed balance. “At once” marks a constant over kT/h, about 10¹³ s⁻¹, where this theory fails and no spread is given. A reaction's rate is how fast an unreacted site is converted for good, if that were its only reaction. A product can fall back until its by-product leaves, or until a further step uses it up, which is assumed to take a second. Only the time that a site spends unreacted is counted, so a rate can exceed that step's. A layer's group that leaves as a molecule counts as lost only once it's in the gas. An H atom that splits off an arriving molecule on a metal is assumed not to return. The rate includes the wait for a molecule, so it can't exceed the collisions, and methods that all reach that limit may still differ on the barrier. Tunnelling, other conformers and a weakly bound molecule's free gliding are left out, so the spread isn't the whole error. These are single steps on an ideal face, and not rates of growth.", "celsius": [150, 250, 350], "pressures_Pa": {"precursor": 10, "inhibitor": 100, "co-reactant": 100}}, "surfaces": {"Ru(0001)": {"is": "bare Ru(0001)", "work_function_eV": {"r²SCAN+rVV10": 5.15}}, "fluorinated Si₃N₄": {"is": "amorphous Si₃N₄ with 4.3 F and 4.3 NH per nm²", "note": "This is one patch of 1.2 nm² of one glass, whose sites differ from each other and from other patches'. Its top has tetrahedra that share an edge, which may be unusually reactive.", "slab's_band_edges_from_the_vacuum_eV": {"r²SCAN+rVV10": {"highest_filled": -6.24, "lowest_empty": -2.17}, "HSE06-D3(BJ)": {"highest_filled": -6.92, "lowest_empty": -1.94}}}}, "precursor_on_the_clean_surfaces": {"Ru(0001)": {"cell": "1.01 nm², 64 atoms before the gas, 3×3 k-points and 540 eV", "doubts": ["Some of these results are doubtful; see the notes after them."], "whole_molecule": {"held_by": "10 bonds between its C and the face's Ru, 3 bonds between its Ru and the face's Ru and 1 bond between its O and the face's Ru", "shortest_distances_Å": {"its C to the face's Ru": 2.0, "its Ru to the face's Ru": 2.66, "its O to the face's Ru": 2.19}, "its_most_stretched_bond": "Ru–C, by 61%", "bader_charge_of_the_bound_molecule_e": -1.39, "binding_energy_eV": {"r²SCAN+rVV10": -4.17, "rev-vdW-DF2": -3.54, "optB88-vdW": -3.2, "spread": "0.97 eV (23%)"}, "vibrations": "calculated", "desorption": {"log10_prefactor_per_second_at_250_C": 18.9, "log10_rate_constant_per_second": {"r²SCAN+rVV10": [-32.3, -22.5, -15.8], "rev-vdW-DF2": [-24.7, -16.3, -10.7], "optB88-vdW": [-20.7, -13.1, -8.0], "spread": [11.6, 9.4, 7.8]}}}, "fastest_reaction_by_r²SCAN+rVV10_at_250_C": {"equation": "Ru(tmm)(CO)₃ → C₇H₅O₃Ru* + H*, by C–H scission", "doubts": ["Its top is the highest structure on the lowest way through all that DFT's search calculated, and may be no true saddle.", "Some of these results are doubtful; see the notes after them."], "sort": "scission of one of its C–H bonds", "lengths_at_its_top_Å": {"C–H, parting": 1.57}, "bader_charge_of_the_gas's_atoms_at_its_end_e": -1.74, "barrier_eV": {"r²SCAN+rVV10": 0.26, "rev-vdW-DF2": 0.26, "optB88-vdW": 0.31, "spread": "0.05 eV (19%)"}, "top_eV": {"r²SCAN+rVV10": -3.91, "rev-vdW-DF2": -3.27, "optB88-vdW": -2.89, "spread": "1.02 eV (26%)"}, "reaction_energy_eV": {"r²SCAN+rVV10": -4.55, "rev-vdW-DF2": -3.88, "optB88-vdW": -3.49, "spread": "1.06 eV (23%)"}, "vibrations": "calculated", "log10_prefactor_per_second_at_250_C": 13.1, "notes_on_the_results": {"doubts": ["An approximate top stands in for its transition state, so its rate is rough."]}}, "log10_rate_of_the_fastest_reaction_per_site_per_second": {"r²SCAN+rVV10": [4.2, 4.2, 4.1], "rev-vdW-DF2": [4.2, 4.2, 4.1], "optB88-vdW": [4.2, 4.2, 4.1], "spread": [0.0, 0.0, 0.0]}, "other_reactions": [{"equation": "Ru(tmm)(CO)₃ → Ru(tmm)(CO)₂* + CO*", "doubts": ["Some of these results are doubtful; see the notes after them."], "r²SCAN+rVV10": {"top_eV": -3.94, "reaction_energy_eV": -4.26}, "notes_on_the_results": {"doubts": ["At 250 °C its product mostly falls back.", "Its top has no imaginary vibration among the atoms that were moved, so it's very flat, or needs more of the face to move.", "Its reaction energy is that of a lower form of the product, to which no way was calculated."]}}], "notes_on_the_results": {"doubts": ["The bound molecule has a bond far longer than in the gas (Ru–C, by 61%), so it's only loosely called whole. Its binding, and the barriers that count from it, are those of a molecule that has already opened or partly come apart."]}}, "fluorinated Si₃N₄": {"cell": "1.16 nm², 95 atoms before the gas, 1×1 k-points and 570 eV", "whole_molecule": {"held_by": "1 hydrogen bond between its O and the face's H", "shortest_distances_Å": {"its O to the face's H": 2.23}, "bader_charge_of_the_bound_molecule_e": 0.02, "binding_energy_eV": {"r²SCAN+rVV10": -0.68, "rev-vdW-DF2": -0.59, "optB88-vdW": -0.82, "HSE06-D3(BJ)": -0.77, "ωB97M-V": -0.73, "spread": "0.23 eV (34%)"}, "vibrations": "calculated", "desorption": {"log10_prefactor_per_second_at_250_C": 17.1, "log10_rate_constant_per_second": {"r²SCAN+rVV10": [10.4, 11.7, 12.5], "rev-vdW-DF2": [11.4, 12.5, "at once"], "optB88-vdW": [8.7, 10.3, 11.4], "HSE06-D3(BJ)": [9.3, 10.8, 11.8], "ωB97M-V": [9.7, 11.2, 12.1], "spread": [2.7, 2.2, null]}}}, "fastest_reaction_by_r²SCAN+rVV10_at_250_C": {"equation": "N–H* + Ru(tmm)(CO)₃ → N–Ru(CO)₃(tmm·H)*", "doubts": ["Some of these results are doubtful; see the notes after them."], "sort": "addition of the face's N–H to its tmm ligand and its Ru", "lengths_at_its_top_Å": {"N–H, parting": 1.03, "H–C, forming": 2.06, "Ru–N, forming": 2.86}, "bader_charge_of_the_gas's_atoms_at_its_end_e": 0.57, "barrier_eV": {"r²SCAN+rVV10": 1.45, "rev-vdW-DF2": 1.41, "optB88-vdW": 1.39, "HSE06-D3(BJ)": 1.52, "ωB97M-V": 1.67, "spread": "0.28 eV (19%)"}, "top_eV": {"r²SCAN+rVV10": 0.77, "rev-vdW-DF2": 0.81, "optB88-vdW": 0.57, "HSE06-D3(BJ)": 0.75, "ωB97M-V": 0.94, "spread": "0.37 eV (48%)"}, "reaction_energy_eV": {"r²SCAN+rVV10": -0.64, "rev-vdW-DF2": -0.51, "optB88-vdW": -0.75, "HSE06-D3(BJ)": -0.7, "ωB97M-V": -0.74, "spread": "0.24 eV (38%)"}, "vibrations": "calculated", "log10_prefactor_per_second_at_250_C": 12.4, "notes_on_the_results": {"doubts": ["Its saddle is very loose, or another motion's.", "Its reaction energy is that of a lower form of the product, to which no way was calculated."]}}, "log10_rate_of_the_fastest_reaction_per_site_per_second": {"r²SCAN+rVV10": [-10.6, -9.0, -9.5], "rev-vdW-DF2": [-11.1, -10.0, -10.5], "optB88-vdW": [-8.2, -7.6, -8.5], "HSE06-D3(BJ)": [-10.4, -8.7, -9.0], "ωB97M-V": [-12.6, -10.3, -9.0], "spread": [4.4, 2.7, 2.0]}, "other_reactions": [{"equation": "Ru(tmm)(CO)₃ → Ru(tmm)(CO)₂* + CO", "r²SCAN+rVV10": {"top_eV": 1.21, "reaction_energy_with_the_by_product_in_the_gas_eV": 0.9}}, {"equation": "Ru(tmm)(CO)₃ → RuC₇H₆O₃*, with new covalent bonds", "r²SCAN+rVV10": {"top_eV": 1.31, "reaction_energy_eV": -0.21}}]}}, "inhibitor_on_the_clean_surfaces": {"Ru(0001)": {"cell": "1.01 nm², 64 atoms before the gas, 3×3 k-points and 510 eV", "whole_molecule": {"held_by": "3 bonds between its C and the face's Ru and 1 bond between its N and the face's Ru", "shortest_distances_Å": {"its C to the face's Ru": 2.15, "its N to the face's Ru": 2.21}, "its_most_stretched_bond": "C–C, by 4%", "bader_charge_of_the_bound_molecule_e": -0.29, "binding_energy_eV": {"r²SCAN+rVV10": -3.48, "rev-vdW-DF2": -3.03, "optB88-vdW": -2.75, "spread": "0.73 eV (21%)"}, "vibrations": "calculated", "desorption": {"log10_prefactor_per_second_at_250_C": 19.0, "log10_rate_constant_per_second": {"r²SCAN+rVV10": [-22.2, -14.3, -8.9], "rev-vdW-DF2": [-16.8, -10.0, -5.3], "optB88-vdW": [-13.5, -7.2, -3.0], "spread": [8.7, 7.1, 5.9]}}}, "fastest_reaction_by_r²SCAN+rVV10_at_250_C": {"equation": "aniline → NHPh* + H*, by N–H scission", "doubts": ["Some of these results are doubtful; see the notes after them."], "sort": "scission of its N–H bond", "lengths_at_its_top_Å": {"N–H, parting": 1.45}, "bader_charge_of_the_gas's_atoms_at_its_end_e": -1.01, "barrier_eV": {"r²SCAN+rVV10": 0.95, "rev-vdW-DF2": 0.91, "optB88-vdW": 0.94, "spread": "0.04 eV (4%)"}, "top_eV": {"r²SCAN+rVV10": -2.53, "rev-vdW-DF2": -2.12, "optB88-vdW": -1.8, "spread": "0.73 eV (29%)"}, "vibrations": "calculated and estimated", "log10_prefactor_per_second_at_250_C": 13.3, "notes_on_the_results": {"doubts": ["By r²SCAN+rVV10 at 250 °C its H could return within a second, so its rate holds only if that H is carried off.", "Its reaction energy is that of a lower form of the product, to which no way was calculated."]}}, "log10_rate_of_the_fastest_reaction_per_site_per_second": {"r²SCAN+rVV10": [4.1, 5.3, 5.3], "rev-vdW-DF2": [4.6, 5.3, 5.3], "optB88-vdW": [4.2, 5.3, 5.3], "spread": [0.5, 0.0, 0.0]}, "other_reactions": [{"equation": "aniline → C₆H₆N* + H*, by C–H scission", "r²SCAN+rVV10": {"top_eV": -2.55}}]}, "fluorinated Si₃N₄": {"cell": "1.16 nm², 95 atoms before the gas, 1×1 k-points and 570 eV", "whole_molecule": {"held_by": "1 bond between its N and the face's Si and 1 hydrogen bond between its H and the face's N", "shortest_distances_Å": {"its N to the face's Si": 2.12, "its H to the face's N": 2.03}, "its_most_stretched_bond": "N–C, by 3%", "bader_charge_of_the_bound_molecule_e": 0.05, "binding_energy_eV": {"r²SCAN+rVV10": -0.92, "rev-vdW-DF2": -0.84, "optB88-vdW": -0.98, "HSE06-D3(BJ)": -1.01, "ωB97M-V": -0.98, "spread": "0.17 eV (18%)"}, "vibrations": "calculated", "desorption": {"log10_prefactor_per_second_at_250_C": 18.4, "log10_rate_constant_per_second": {"r²SCAN+rVV10": [9.0, 10.8, 12.0], "rev-vdW-DF2": [9.9, 11.6, 12.6], "optB88-vdW": [8.2, 10.2, 11.5], "HSE06-D3(BJ)": [7.9, 9.9, 11.2], "ωB97M-V": [8.3, 10.2, 11.5], "spread": [2.0, 1.7, 1.4]}}}, "fastest_reaction_by_r²SCAN+rVV10_at_250_C": {"equation": "aniline → NHPh* + H*, by N–H scission, opening one of the face's Si–N bonds", "sort": "scission of its N–H bond", "lengths_at_its_top_Å": {"N–H, parting": 1.02, "N–Si, parting": 2.44, "H–N, forming": 2.11, "N–Si, forming": 1.94}, "bader_charge_of_the_gas's_atoms_at_its_end_e": -0.34, "barrier_eV": {"r²SCAN+rVV10": 1.13, "rev-vdW-DF2": 1.06, "optB88-vdW": 1.12, "HSE06-D3(BJ)": 1.16, "ωB97M-V": 1.17, "spread": "0.11 eV (10%)"}, "top_eV": {"r²SCAN+rVV10": 0.21, "rev-vdW-DF2": 0.22, "optB88-vdW": 0.13, "HSE06-D3(BJ)": 0.15, "ωB97M-V": 0.19, "spread": "0.09 eV (43%)"}, "vibrations": "calculated", "log10_prefactor_per_second_at_250_C": 12.8}, "log10_rate_of_the_fastest_reaction_per_site_per_second": {"r²SCAN+rVV10": [-4.0, -3.3, -3.5], "rev-vdW-DF2": [-4.1, -3.6, -4.7], "optB88-vdW": [-3.0, -2.6, -3.3], "HSE06-D3(BJ)": [-3.3, -2.7, -3.1], "ωB97M-V": [-3.7, -3.1, -3.2], "spread": [1.1, 1.0, 1.6]}, "other_reactions": [{"equation": "F* + aniline → NHPh* + HF", "r²SCAN+rVV10": {"top_eV": 0.68, "reaction_energy_with_the_by_product_in_the_gas_eV": 0.81}}]}}, "inhibitor_layers": {"Ru(0001)": {"form": "a layer of C₆H₆N from aniline, held by N–Ru and C–Ru bonds (aniline → C₆H₆N* + ½ H₂)", "molecules_in_the_cell": 3, "molecules_per_nm2": 1.9, "height_Å": 2.6, "bonds_to_the_face": {"N–Ru": {"for_each_molecule": 1.0, "mean_Å": 2.14}, "C–Ru": {"for_each_molecule": 4.7, "mean_Å": 2.28}}, "share_of_the_face_hidden_from_above": 0.74, "widest_opening_from_above_Å": 3.6, "widest_opening_with_one_missing_Å": 6.8, "energy_of_adding_the_first_eV": {"r²SCAN+rVV10": -2.85, "rev-vdW-DF2": -2.47, "optB88-vdW": -2.26, "spread": "0.59 eV (21%)"}, "loss_by_H₂": {"equation": "C₆H₆N* + H₂ → aniline + H*", "doubts": ["Some of these results are doubtful; see the notes after them."], "top_eV": {"rev-vdW-DF2": -0.07, "optB88-vdW": 0.04}, "note": "In r²SCAN+rVV10 its top is crossed far faster than this, and the rate is set by the escape of what leaves.", "reaction_energy_with_the_by_product_adsorbed_eV": {"rev-vdW-DF2": -0.86, "optB88-vdW": -0.77}, "reaction_energy_with_the_by_product_in_the_gas_eV": {"r²SCAN+rVV10": 1.84, "rev-vdW-DF2": 1.58, "optB88-vdW": 1.45, "spread": "0.39 eV (21%)"}, "vibrations": "calculated", "log10_rate_per_molecule_per_second": {"r²SCAN+rVV10": [-14.5, -9.3, -6.3], "rev-vdW-DF2": [-10.7, -6.8, -4.2], "optB88-vdW": [-9.2, -5.6, -3.2], "spread": [5.3, 3.7, 3.1]}, "notes_on_the_results": {"doubts": ["The layer is crowded, in that its weakest molecule gains 0.5 eV less than a lone one in r²SCAN+rVV10. Any one molecule's loss can relieve that, so a fast loss may only thin the layer."]}}}, "fluorinated Si₃N₄": {"form": "a layer of C₆H₆N and H from aniline, held by N–Si bonds, in which each molecule has opened one of the face's own bonds (aniline → C₆H₆N* + H*)", "molecules_in_the_cell": 4, "molecules_per_nm2": 3.4, "height_Å": 5.1, "bonds_to_the_face": {"N–Si": {"for_each_molecule": 1.2, "mean_Å": 1.73}}, "hydrogen_bonds": {"the face's N–H to its N": {"for_each_molecule": 0.2, "mean_Å": 2.06}}, "share_of_the_face_hidden_from_above": 0.86, "widest_opening_from_above_Å": 1.9, "widest_opening_with_one_missing_Å": 3.8, "face's_protons_left_in_the_cell": {"N–H": 9}, "energy_of_adding_the_first_eV": {"r²SCAN+rVV10": -1.58, "rev-vdW-DF2": -1.33, "optB88-vdW": -1.51, "HSE06-D3(BJ)": -1.66, "ωB97M-V": -1.62, "spread": "0.33 eV (21%)"}, "notes_on_the_results": {"doubts": ["By r²SCAN+rVV10 this form wouldn't be taken up in 100 s at 100 Pa and then stay for a second, between 100 and 300 °C, so the layer may not form."]}}}, "precursor_on_a_full_layer": {"Ru(0001)": {"cell": "1.57 nm², with 139 atoms in the slab and its layer, 2×2 k-points and a cutoff of 540 eV", "not_searched": ["No further reaction was searched, since in the learned potential the precursor reacts freely with the face itself."], "whole_molecule": {"held_by": "bonding of its C to the face's Ru, bonding of its Ru to the face's Ru, bonding of its O to the face's Ru and hydrogen bonding of its O to an inhibitor's H", "shortest_distances_Å": {"its C to the face's Ru": 1.94}, "height_of_its_Ru_above_the_undisturbed_layer's_highest_heavy_atom_Å": 0.1, "bader_charge_of_the_bound_molecule_e": -1.5, "binding_energy_eV": {"r²SCAN+rVV10": -3.82, "rev-vdW-DF2": -3.33, "optB88-vdW": -3.19, "spread": "0.63 eV (16%)"}, "vibrations": "estimated", "desorption": {"log10_prefactor_per_second_at_250_C": 20.4, "log10_rate_constant_per_second": {"r²SCAN+rVV10": [-24.7, -16.1, -10.2], "rev-vdW-DF2": [-18.9, -11.3, -6.3], "optB88-vdW": [-17.1, -9.9, -5.1], "spread": [7.6, 6.2, 5.1]}}}, "fastest_reaction_by_r²SCAN+rVV10_at_250_C": {"equation": "Ru(tmm)(CO)₃ → Ru(tmm)(CO)₂* + CO*", "doubts": ["Some of these results are doubtful; see the notes after them."], "sort": "scission of its Ru–CO bond", "lengths_at_its_top_Å": {"Ru–C, parting": 2.75}, "barrier_eV": {"r²SCAN+rVV10": 0.11, "rev-vdW-DF2": 0.12, "optB88-vdW": 0.13, "spread": "0.02 eV (18%)"}, "top_eV": {"r²SCAN+rVV10": -3.72, "rev-vdW-DF2": -3.21, "optB88-vdW": -3.06, "spread": "0.66 eV (18%)"}, "reaction_energy_eV": {"r²SCAN+rVV10": -4.05, "rev-vdW-DF2": -3.57, "optB88-vdW": -3.37, "spread": "0.68 eV (17%)"}, "vibrations": "estimated", "log10_prefactor_per_second_at_250_C": 12.9, "notes_on_the_results": {"doubts": ["By r²SCAN+rVV10 at 250 °C its product mostly falls back, so its rate rests on the assumed further step, and would be higher if that is quicker."]}}, "log10_rate_of_the_fastest_reaction_per_site_per_second": {"r²SCAN+rVV10": [2.9, 2.4, 2.0], "rev-vdW-DF2": [2.9, 2.4, 2.1], "optB88-vdW": [2.3, 1.9, 1.6], "spread": [0.6, 0.5, 0.5]}}, "fluorinated Si₃N₄": "It wasn't calculated, since this layer isn't shown to stay at any of these temperatures, by any of the methods."}, "precursor_on_a_layer_with_one_molecule_missing": {"Ru(0001)": {"cell": "1.57 nm², with 126 atoms in the slab and its layer, 2×2 k-points and a cutoff of 540 eV", "not_searched": ["No further reaction was searched, since in the learned potential the precursor reacts freely with the face itself."], "whole_molecule": {"held_by": "bonding of its C to the face's Ru, bonding of its Ru to the face's Ru and bonding of its O to the face's Ru", "shortest_distances_Å": {"its C to the face's Ru": 1.94}, "height_of_its_Ru_above_the_undisturbed_layer's_highest_heavy_atom_Å": 0.1, "bader_charge_of_the_bound_molecule_e": -1.24, "binding_energy_eV": {"r²SCAN+rVV10": -4.12, "rev-vdW-DF2": -3.48, "optB88-vdW": -3.31, "spread": "0.81 eV (20%)"}, "vibrations": "estimated", "desorption": {"log10_prefactor_per_second_at_250_C": 18.9, "log10_rate_constant_per_second": {"r²SCAN+rVV10": [-30.0, -20.6, -14.3], "rev-vdW-DF2": [-22.3, -14.4, -9.1], "optB88-vdW": [-20.3, -12.8, -7.7], "spread": [9.7, 7.8, 6.6]}}}, "fastest_reaction_by_r²SCAN+rVV10_at_250_C": {"equation": "Ru(tmm)(CO)₃ → Ru(tmm)(CO)₂* + CO*", "doubts": ["Some of these results are doubtful; see the notes after them."], "sort": "scission of its Ru–CO bond", "lengths_at_its_top_Å": {"Ru–C, parting": 2.36}, "barrier_eV": {"r²SCAN+rVV10": 0.18, "rev-vdW-DF2": 0.15, "optB88-vdW": 0.12, "spread": "0.06 eV (33%)"}, "top_eV": {"r²SCAN+rVV10": -3.94, "rev-vdW-DF2": -3.33, "optB88-vdW": -3.19, "spread": "0.75 eV (19%)"}, "reaction_energy_eV": {"r²SCAN+rVV10": -4.14, "rev-vdW-DF2": -3.57, "optB88-vdW": -3.38, "spread": "0.76 eV (18%)"}, "vibrations": "estimated", "log10_prefactor_per_second_at_250_C": 12.9, "notes_on_the_results": {"doubts": ["By r²SCAN+rVV10 at 250 °C its product mostly falls back, so its rate rests on the assumed further step, and would be higher if that is quicker, as when its parts move apart on the metal or one of them desorbs."]}}, "log10_rate_of_the_fastest_reaction_per_site_per_second": {"r²SCAN+rVV10": [0.5, 0.4, 0.4], "rev-vdW-DF2": [1.3, 1.1, 1.0], "optB88-vdW": [1.1, 0.9, 0.8], "spread": [0.8, 0.7, 0.6]}}, "fluorinated Si₃N₄": "It wasn't calculated, since this layer isn't shown to stay at any of these temperatures, by any of the methods."}, "comparison": {"about": "These are calculated steps on ideal slabs, and no forecast of whether or where a film grows, even where the methods agree. A rule that we built on such steps called 22 of 50 published cases of selective deposition rightly (44%), where always saying “no selectivity” gets 25. What follows comes from the same states as the rates above. The precursor's uptake is how often an empty site gains it for at least a second. Where the bound molecule stays that long, every collision is assumed to count, less any that a calculated saddle before that state turns back. Otherwise it's the collisions times the chance of its likeliest reaction that leaves its central atom there. It has a range where a product can fall back or carry that atom off, or where the whole molecule, if it ignored its neighbours, would fill most sites but leaves within a second, as the further step that uses that state up takes a second or no time. Where r²SCAN+rVV10 has a by-product leave within that second, its calculated exit is the further step, and gives no range. By our own criterion the inhibitor stays where a lone molecule takes the layer's form within 100 s at 100 Pa, and then can't return to the gas within a second. A form that loses an H to a metal, or an acidic one to a bare metallic nitride's N or a metal's adsorbed O (whose hop to the metal is assumed), stays instead unless it's over 0.2 eV uphill in free energy, with that H adsorbed or gone as H₂ at 0.1 Pa, and always where we lack the H's energy. The layer is then taken to be complete, unless heat removes one of its molecules, or takes one over the top of a scission on a metal (other than a β hydrogen's), within a second, which may only thin it, and the precursor then has no rate. Nor has it where a form that wouldn't last crosses such a top, or loses one of two fragments other than H, sooner than it returns to the gas. Otherwise, where no form stays the surface is taken to be clean, though a few molecules may still break there, and where only another form does, whose layer wasn't calculated, the precursor has no rate. A layer is full by our own cut-off on what a further molecule gains, and a missing molecule's site is as it was before the inhibitor came. Further bonds, cross-links and reactions of a molecule's leftover ligands are left out, and only a few sorts of loss were searched. A form that has given off a by-product is assumed not to return, though on a hydroxylated oxide it might, by taking a neighbouring OH's proton.", "the_inhibitor's_fate": {"Ru(0001)": {"note": "These leave out its decomposition, which has no calculated rate.", "r²SCAN+rVV10": ["stays unless it decomposes", "stays unless it decomposes", "stays unless it decomposes"], "rev-vdW-DF2": ["stays unless it decomposes", "stays unless it decomposes", "stays unless it decomposes"], "optB88-vdW": ["stays unless it decomposes", "stays unless it decomposes", "stays unless it decomposes"]}, "fluorinated Si₃N₄": {"r²SCAN+rVV10": ["reacts too slowly to stay", "reacts too slowly to stay", "reacts too slowly to stay"], "rev-vdW-DF2": ["reacts too slowly to stay", "reacts too slowly to stay", "doesn't stay"], "optB88-vdW": ["reacts too slowly to stay", "reacts too slowly to stay", "doesn't stay"], "HSE06-D3(BJ)": ["reacts too slowly to stay", "reacts too slowly to stay", "reacts too slowly to stay"], "ωB97M-V": ["reacts too slowly to stay", "reacts too slowly to stay", "reacts too slowly to stay"]}}, "log10_of_the_precursor's_uptake_on_Ru(0001)_over_that_on_fluorinated Si₃N₄": {"without the inhibitor": {"r²SCAN+rVV10": [14.8, 13.2, "11.6 to 13.6"], "rev-vdW-DF2": [15.3, 14.2, "11.9 to 14.7"], "optB88-vdW": [12.4, 11.8, "9.9 to 12.7"], "spread": [2.9, 2.4, 2.0]}}, "at_250_C": {"the inhibitor": "By r²SCAN+rVV10, on Ru(0001) the inhibitor stays unless it decomposes, and on fluorinated Si₃N₄ it reacts too slowly to stay. On Ru(0001) one more molecule would still lower the free energy, by about 0.2 eV, so a real layer may be denser, and may block better. On Ru(0001) no rate is given for the layer's loss by heat. On fluorinated Si₃N₄ the inhibitor would react in about 10^3.3 s, so a longer dose or a slightly lower barrier would leave some of it. The film's own surface is like Ru(0001), so in this model further doses of the inhibitor would fare on the film as they do there.", "without the inhibitor": "By r²SCAN+rVV10, on Ru(0001) the precursor binds by 4.2 eV and stays, and is assumed to be taken up at every collision, which is an upper limit, as any barrier on its way in is left out. On Ru(0001) its bound state already has a bond far longer than in the gas, and so is partly reacted. On fluorinated Si₃N₄ the precursor is taken up by reacting (N–H* + Ru(tmm)(CO)₃ → N–Ru(CO)₃(tmm·H)*), at about 10^-9 s⁻¹. On fluorinated Si₃N₄ that reaction may have an easier way than the one that is given, so the rate may be too low. Its calculated uptake is at least tenfold faster on Ru(0001) by all 3 methods."}}, "run_times": {"about": "Measured hours of all the calculations that this pair draws on, most of which other records share. A card is a GPU.", "programs": ["dft", "dft", "PET-MAD-S 1.6.0", "simple-dftd3 1.7"], "r²SCAN+rVV10": {"core_hours": 1144.89}, "rev-vdW-DF2": {"core_hours": 148.39}, "optB88-vdW": {"core_hours": 154.07}, "HSE06-D3(BJ)": {"core_hours": 52.56}, "ωB97M-V": {"core_hours": 110.78, "card_hours": 0.01}, "searches, and other runs": {"core_hours": 450.9, "card_hours": 0.25}}}